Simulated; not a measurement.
{"material": "amorphous Si₉₂B₈ oxynitride with 91% N", "family": "silicate glasses and oxynitrides", "design": {"base": "Si", "second": "B", "second_percent": 8, "third": null, "third_percent": 0, "fourth": null, "fourth_percent": 0, "nitrogen": 91}, "nominal_atomic_percent": {"B": 3.41, "N": 52.23, "O": 5.17, "Si": 39.2}, "method": "One cell of this glass, which learned potentials quenched from the melt and DFT then relaxed. One cell's values scatter about the glass's. Springs kept the hot anions from pairing. So fast a quench leaves more disorder than a real glass has, and the composition may really crystallise or unmix. VASP then calculated the cells in r²SCAN+rVV10 at one k-point, without spin. A cell counts as relaxed if no force is over 0.15 eV/Å. A learned potential proposes how the ions follow a strain or a field, and directions in which it slides are pinned. That can leave one cell's modulus a fifth too high. The moduli are Voigt's averages, an upper bound. Neighbours are counted within 1.32 times the cation's usual distance to its three nearest anions, and their means are over the cations. The mean bond length averages each kind of bond's median. The formation energy is from the elements' crystals and molecules, whose runs had their own cutoff and k-meshes, with no correction. The electrons' responses are plain r²SCAN's. The spectrum is of independent electrons on a finer mesh, with the empty bands raised by HSE06's shift. Tauc's line is fitted where α is 30,000 to 200,000 per cm, and no gap is given where it ends well below the cells' lowest transitions. The index is at 633 nm, from ε∞ in a finite field, with that spectrum's dispersion.", "check_against_measurements": {"summary": "Against measurements on dense films and bulk glasses of oxides and oxynitrides, this method's mean error, and its root-mean-square error in a change, were: density 1% low and 5% (45 cases); Young's modulus 18% low and 21% (29 cases); index 1% high and 3% (34 cases); dielectric constant κ 3% low and 37% (76 cases); Tauc gap 13% low and 23% (31 cases, and 1 with no value). Over amorphous materials of all sorts, they were 1% high and 2% for 50 bond lengths, and 1% high and 13% for 53 coordination numbers. No formation energy or thermal conductivity was compared.", "properties": {"density": {"bar": "met", "least_change_taken_as_resolved": "12%"}, "Young's modulus": {"bar": "missed, with an error in a change of 21% (23% among films), against a bar of 11% and 64% for predicting no change", "least_change_taken_as_resolved": "26%"}, "refractive index": {"bar": "missed, with an error in a change of 4.1% among films, against a bar of 3.5% and 19% for predicting no change", "least_change_taken_as_resolved": "7%"}, "dielectric constant κ": {"bar": "missed, with an error in a change of 37% (45% among films), against a bar of 15% and 90% for predicting no change", "least_change_taken_as_resolved": "57%"}, "Tauc gap": {"bar": "missed, with an error in a change of 23%, against a bar of 9% and 39% for predicting no change", "least_change_taken_as_resolved": "26%"}, "mean bond length": {"bar": "missed, with an error in a change of 2.7% among films, against a bar of 2% and 22% for predicting no change", "least_change_taken_as_resolved": "4%"}, "mean coordination number": {"bar": "missed, with an error in a change of 13% (15% among films), against a bar of 10% and 69% for predicting no change", "least_change_taken_as_resolved": "17%"}}}, "atoms_in_the_cell": {"B": 4, "N": 54, "O": 5, "Si": 40}, "density_g_per_cm3": 3.028, "youngs_modulus_gpa": 239.283, "mean_coordination": 4.0, "mean_bond_length_angstrom": 1.716, "formation_energy_ev_per_atom": -1.177, "bulk_modulus_gpa": 174.008, "shear_modulus_gpa": 94.146, "failures": [], "structure_from_the_learned_potential": {"cubic_cell_side_angstrom": 10.333, "positions_angstrom": {"B": [[6.236, 9.461, 5.146], [1.767, 9.532, 9.751], [9.7, 3.439, 1.697], [5.151, 9.302, 2.824]], "N": [[6.165, 8.867, 3.815], [6.711, 6.923, 8.317], [5.477, 6.269, 2.661], [3.168, 5.829, 8.52], [4.21, 0.127, 2.974], [7.371, 9.791, 6.004], [5.859, 4.899, 0.796], [9.93, 5.438, 5.158], [0.586, 1.31, 7.31], [4.956, 6.327, 6.804], [3.212, 9.675, 10.001], [0.827, 5.44, 9.831], [8.284, 3.387, 4.479], [9.212, 7.73, 5.869], [4.718, 2.68, 1.978], [6.885, 1.355, 3.428], [7.016, 6.591, 5.153], [2.113, 3.474, 8.14], [2.626, 5.245, 5.683], [3.296, 4.701, 2.991], [3.925, 1.86, 9.642], [6.933, 2.037, 6.648], [8.371, 5.895, 3.013], [2.461, 7.392, 1.268], [1.382, 8.159, 9.304], [2.654, 3.858, 0.589], [4.778, 7.191, 10.124], [4.674, 3.693, 7.497], [8.159, 3.337, 1.779], [9.575, 0.813, 2.105], [8.375, 5.023, 9.941], [8.992, 8.359, 3.333], [0.012, 7.289, 1.467], [0.278, 3.805, 2.768], [4.915, 9.61, 5.808], [1.605, 6.824, 3.964], [7.552, 7.363, 0.723], [9.946, 0.138, 4.854], [1.114, 7.001, 6.98], [10.18, 2.929, 0.39], [3.608, 1.02, 7.36], [5.923, 0.202, 8.699], [3.695, 8.236, 7.703], [2.077, 1.722, 1.883], [2.397, 0.752, 4.869], [1.304, 9.479, 2.81], [4.161, 7.261, 4.595], [4.985, 1.974, 4.873], [5.102, 8.6, 1.632], [6.784, 2.859, 9.332], [9.886, 9.376, 7.428], [0.713, 0.245, 9.897], [0.638, 2.914, 5.512], [8.347, 0.707, 8.62]], "O": [[9.862, 3.788, 8.06], [7.163, 4.614, 7.063], [6.106, 4.052, 3.562], [7.145, 0.914, 0.873], [9.276, 7.094, 8.726]], "Si": [[9.87, 4.303, 9.607], [2.51, 0.347, 3.161], [9.068, 9.409, 5.895], [9.95, 9.811, 3.244], [7.078, 0.468, 7.372], [4.937, 6.993, 8.501], [3.791, 8.312, 0.608], [3.099, 5.969, 4.151], [4.297, 8.028, 6.118], [1.074, 6.998, 0.219], [6.812, 2.323, 4.91], [5.138, 1.57, 3.198], [3.507, 2.371, 0.834], [6.668, 6.121, 6.75], [1.109, 6.15, 5.505], [9.935, 3.848, 4.552], [3.735, 5.073, 6.986], [5.025, 4.533, 2.304], [6.401, 3.32, 7.676], [10.019, 0.369, 8.423], [7.137, 4.023, 0.229], [7.048, 1.173, 9.632], [7.934, 6.668, 9.517], [8.731, 7.263, 2.004], [8.725, 6.723, 4.586], [1.349, 7.754, 2.548], [0.488, 1.357, 0.914], [4.194, 0.312, 8.886], [9.959, 7.712, 7.401], [2.27, 4.633, 9.448], [3.996, 0.782, 5.699], [0.698, 2.999, 7.263], [0.828, 1.15, 5.583], [7.973, 1.524, 2.131], [5.805, 7.172, 4.019], [3.556, 2.542, 8.111], [7.67, 4.365, 3.203], [5.863, 6.959, 1.141], [2.305, 7.338, 8.111], [2.003, 3.794, 2.223]]}}, "structure_relaxed_by_dft": {"cubic_cell_side_angstrom": 10.318, "positions_angstrom": {"B": [[6.239, 9.468, 5.103], [1.764, 9.516, 9.742], [9.67, 3.435, 1.69], [5.147, 9.282, 2.804]], "N": [[6.173, 8.852, 3.779], [6.732, 6.962, 8.294], [5.447, 6.251, 2.663], [3.125, 5.818, 8.502], [4.208, 0.124, 2.947], [7.367, 9.789, 5.973], [5.85, 4.897, 0.813], [9.921, 5.437, 5.149], [0.595, 1.301, 7.304], [4.953, 6.322, 6.812], [3.205, 9.648, 9.984], [0.804, 5.422, 9.817], [8.274, 3.378, 4.469], [9.205, 7.718, 5.865], [4.71, 2.68, 1.977], [6.883, 1.347, 3.43], [7.002, 6.599, 5.149], [2.105, 3.461, 8.137], [2.629, 5.244, 5.685], [3.286, 4.693, 2.989], [3.901, 1.836, 9.632], [6.926, 2.041, 6.642], [8.347, 5.887, 3.018], [2.439, 7.374, 1.241], [1.373, 8.155, 9.284], [2.632, 3.849, 0.593], [4.777, 7.166, 10.091], [4.67, 3.69, 7.506], [8.129, 3.324, 1.768], [9.564, 0.814, 2.109], [8.346, 5.021, 9.925], [8.987, 8.343, 3.33], [10.317, 7.273, 1.46], [0.266, 3.803, 2.758], [4.926, 9.602, 5.776], [1.611, 6.806, 3.947], [7.535, 7.358, 0.721], [9.952, 0.132, 4.846], [1.136, 7.032, 6.95], [10.145, 2.919, 0.391], [3.609, 1.016, 7.343], [5.913, 0.177, 8.685], [3.719, 8.248, 7.706], [2.071, 1.703, 1.877], [2.4, 0.747, 4.852], [1.303, 9.458, 2.798], [4.153, 7.253, 4.602], [4.986, 1.973, 4.866], [5.076, 8.564, 1.628], [6.772, 2.843, 9.328], [9.867, 9.367, 7.42], [0.708, 0.24, 9.895], [0.645, 2.908, 5.501], [8.332, 0.696, 8.612]], "O": [[9.834, 3.772, 8.038], [7.158, 4.627, 7.083], [6.088, 4.05, 3.581], [7.133, 0.886, 0.876], [9.292, 7.08, 8.726]], "Si": [[9.835, 4.29, 9.587], [2.51, 0.344, 3.14], [9.058, 9.399, 5.885], [9.939, 9.795, 3.238], [7.067, 0.46, 7.353], [4.97, 7.046, 8.471], [3.78, 8.283, 0.597], [3.106, 5.958, 4.153], [4.296, 8.027, 6.109], [1.048, 6.986, 0.201], [6.812, 2.322, 4.907], [5.136, 1.567, 3.192], [3.496, 2.362, 0.837], [6.67, 6.133, 6.746], [1.109, 6.153, 5.493], [9.931, 3.847, 4.543], [3.724, 5.069, 7.002], [5.0, 4.52, 2.319], [6.397, 3.318, 7.675], [10.005, 0.368, 8.421], [7.119, 4.009, 0.235], [7.031, 1.15, 9.62], [7.934, 6.674, 9.502], [8.706, 7.249, 2.005], [8.716, 6.714, 4.583], [1.343, 7.733, 2.535], [0.486, 1.352, 0.913], [4.183, 0.293, 8.865], [9.962, 7.712, 7.396], [2.252, 4.631, 9.438], [3.996, 0.786, 5.684], [0.695, 2.988, 7.252], [0.842, 1.144, 5.58], [7.96, 1.508, 2.129], [5.796, 7.171, 4.002], [3.544, 2.53, 8.106], [7.651, 4.355, 3.194], [5.848, 6.917, 1.13], [2.316, 7.341, 8.101], [1.984, 3.805, 2.227]]}}, "run_times": ["melt and quench on the learned potential PET-MAD-S 1.6, 2 runs (101 atoms): 3,830 to 3,901 s each on 4 vCPUs (AMD EPYC).", "r²SCAN+rVV10 relaxation in VASP, 6 runs (99 to 103 atoms): 183 to 638 s each on 16 vCPUs (AMD EPYC, Intel Xeon).", "r²SCAN response to a field in VASP, 3 runs (99 to 103 atoms): 430 to 1,453 s each on 16 vCPUs (AMD EPYC, Intel Xeon).", "r²SCAN+rVV10 force constants in VASP, 3 runs (99 to 103 atoms): 530 to 548 s each on 16 vCPUs (AMD EPYC).", "r²SCAN+rVV10 elastic constants in VASP, 6 runs (99 to 103 atoms): 567 to 1,133 s each on 16 vCPUs (AMD EPYC).", "HSE06 levels in VASP, 4 runs (99 to 103 atoms): 83 to 512 s each on 16 vCPUs (AMD EPYC, Intel Xeon).", "r²SCAN optical spectrum in VASP, 4 runs (99 to 103 atoms): 350 to 686 s each on 16 vCPUs (AMD EPYC, Intel Xeon).", "melt and quench on the learned potential PET-MAD-S 1.6 (with VASP's single points, to correct its pressure), 4 runs (99 to 103 atoms): 4,778 to 8,106 s each on 4 vCPUs (AMD EPYC, Intel Xeon).", "r²SCAN response to a field in VASP, with no result: 245 s on 16 vCPUs (AMD EPYC)."]}